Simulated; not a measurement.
{"formula": "Y2CSe", "space_group": "P6_3/mmc", "property": "relaxed structure and formation energy", "method": {"name": "r²SCAN", "program": "dft", "known_error": "On compounds other than oxides and halides in our tests, it missed measured formation enthalpies by 0.06 eV per atom and volumes by 1.6% on average. Its competing phases and elements may have used any of our builds. Put on one zero, their energies agreed within 0.13 meV per atom in nine of ten, but about one magnetic run in fifty ended in another state."}, "notes": ["A learned potential took the relaxation's first steps, and DFT finished it. No distortion of lower symmetry was looked for, except any that an order of spins or orbitals brings, so the crystal may be unstable against one.", "The hull is built from a list of measured and predicted phases of these elements, in the same method. Most of those were relaxed by a learned potential and then loosely by DFT, which in a few left the potential's cell as it was.", "In our tests the cohesive energies of 22 transition metals missed by 0.4 eV per atom on average, and a compound carries its elements' errors in proportion.", "The formation energy is relative to hcp Y (ferromagnetic in r²SCAN, unlike the real metal; the moments lower that metal by about 40 meV per Y atom), graphite and trigonal Se."], "caution": "Some of these results are doubtful; see the notes after them.", "values": {"formation_energy_eV_per_atom": -1.398, "energy_above_hull_meV_per_atom": 12, "cohesive_energy_eV_per_atom": 5.99, "band_gap_eV": 0.22, "gap_is_direct": false, "least_direct_gap_eV": 0.63, "density_g_per_cm3": 5.49, "volume_Å3_per_atom": 20.34, "magnetic_order": "none", "dimensions_of_bonding": 3, "is_polar": false, "nearest_neighbours_Å": {"Y–C": 2.55, "Y–Se": 2.94}, "neighbours": {"Y": "3 C at 2.55 Å, 3 Se at 2.94 Å and 3 Y at 3.43 Å [YC₃Se₃ octahedron, angles 80 to 95°]", "C": "6 Y at 2.55 Å", "Se": "6 Y at 2.94 Å"}, "lowest_mixture_of_other_formulas": [{"formula": "Y3CSe2", "space_group": "Fddd", "share_of_atoms": 0.625, "formation_energy_eV_per_atom": -1.649, "structure_is_by_analogy": true}, {"formula": "Y6C3Se2", "space_group": "C2/m", "share_of_atoms": 0.229, "formation_energy_eV_per_atom": -1.14, "structure_is_from": "Alexandria"}, {"formula": "Y3C4", "space_group": "P4/mnc", "share_of_atoms": 0.146, "formation_energy_eV_per_atom": -0.475, "structure_is_from": "the Materials Project"}], "energy_above_that_mixture_meV_per_atom": -37}, "structure": {"cell": {"a": 3.766, "c": 13.25}, "sites": [["Y", "4f", "1/3", "2/3", 0.6003], ["C", "2a", 0, 0, 0], ["Se", "2c", "1/3", "2/3", 0.25]], "relaxed_in": "r²SCAN", "before_relaxation": {"source": "a calculated one from the Open Quantum Materials Database", "space_group": "P6_3/mmc", "cell": {"a": 3.768, "c": 13.294}, "sites": [["Y", "4f", "1/3", "2/3", 0.6002], ["C", "2a", 0, 0, 0], ["Se", "2c", "1/3", "2/3", 0.25]]}}, "notes_on_the_results": {"notes": ["With a gap as narrow as this crystal's, r²SCAN can put the wrong valley lowest, as it does in Ge.", "Through its 3 C and 3 Se, Y shares a face with 1 Y, edges with 9 Y, and corners with 9 Y (Y–C/Se–Y 137 to 180°).", "The crystal lies 12 meV per atom above another structure of this formula, one from Alexandria in space group R-3m. That structure has a formation energy of −1.410 eV per atom and 20.2 Å³ per atom, and is listed with 4 atoms in its primitive cell. On its own mesh of k-points, that structure's gap is 0.1 eV in r²SCAN (a full calculation, which looks between those k-points, may find it up to 1 eV narrower, or closed).", "No moments survive from a start with parallel spins.", "The band gap is indirect, from Γ to M. The least direct gap lies at M.", "In r²SCAN, a gap as narrow as this crystal's is often half the real one, or less."]}, "run_times": {"relaxation_and_ground_state": ["The learned potential PET-MAD, first guess at the structure, which DFT may not use (8 atoms): 10 s on 4 vCPUs (Intel Xeon).", "r²SCAN single point, 5 runs (8 atoms): from 5 s (98 k-points, light settings) to 11 s (400 k-points) on 4 vCPUs (AMD EPYC), summing to 41 s.", "r²SCAN relaxation (8 atoms, 192 k-points, 5 steps): 12 s on 4 vCPUs (AMD EPYC).", "r²SCAN single point with band energies, 2 runs (8 atoms, 192 k-points): 7 s (bands at 8 k-points) and 11 s (bands at 78 k-points) on 4 vCPUs (AMD EPYC).", "Together these used 5.4 vCPU-minutes."]}}